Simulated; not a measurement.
{"formula": "BiOBr", "space_group": "P4/nmm", "property": "relaxed structure and ground state", "method": {"name": "BLYP", "program": "dft", "in_general": "The crystal is relaxed with density functional theory in a plane-wave PAW code, using BLYP, a GGA functional, with spin. DFT starts from a learned potential's guess (PET-MAD or PET-OMat) where that lies near the starting structure, and from the starting structure too where the guess goes far. A few collinear magnetic orders are tried wherever a moment survives, and the relaxation keeps the starting symmetry unless such an order lowers it. All this is at 0 K, for perfectly ordered crystals, without zero-point energy, spin–orbit coupling, a Hubbard U or long-range dispersion forces.", "caveats": ["Spin–orbit coupling, which is left out, may narrow this gap. In our tests on 266 insulators with bismuth, pooled over methods from PBE and r²SCAN to hybrids and G₀W₀, it took 0.45 eV off the gap in the median, and up to 1.7."]}, "caution": "Some of these results are doubtful; see the notes after them.", "values": {"volume_Å3_per_atom": 35.96, "density_g_per_cm3": 4.69, "formation_energy_eV_per_atom": -1.096, "band_gap_eV": 2.3, "least_direct_gap_eV": 2.54, "magnetic_order": "none"}, "structure": {"origin_choice": 2, "cell": {"a": 4.007, "c": 13.436}, "sites": [["Bi", "2c", 0.25, 0.25, 0.0949], ["O", "2a", 0.75, 0.25, 0], ["Br", "2c", 0.25, 0.25, 0.7805]], "relaxed_in": "BLYP", "starting_structure": "a measured one from the Crystallography Open Database", "before_relaxation": {"space_group": "P4/nmm", "origin_choice": 2, "cell": {"a": 3.916, "c": 8.077}, "sites": [["Bi", "2c", 0.25, 0.25, 0.154], ["O", "2a", 0.75, 0.25, 0], ["Br", "2c", 0.25, 0.25, 0.653]]}}, "measured": ["The calculation began from the structure of COD 9009161 (Wyckoff, Crystal Structures, volume 1, 1963)."], "notes_on_the_results": {"notes": ["Relaxed BiOBr: space group P4/nmm, 6 atoms in the primitive cell, 35.96 Å³ per atom, 4.69 g/cm³", "Neighbours: Bi has 4 O at 2.38 Å and 4 Br at 3.29 Å. O has 4 Bi at 2.38 Å. Br has 4 Bi at 3.29 Å. The shortest Bi–Bi distance is 3.81 Å.", "The strongest bonds, judged by their lengths, form layers.", "DFT ends in this structure from a learned potential's guess, which lay near the starting structure.", "Formation energy: −1.096 eV per atom, from rhombohedral Bi (space group R-3m), O₂ molecules and solid Br₂ (space group Cmce).", "Magnetism: no moments survive from a start with parallel spins.", "Band gap (BLYP): 2.30 eV, indirect, from a point near k = (0.21, 0.17, 0.33) to Γ. The least direct gap is 2.54 eV, at Γ. Spin–orbit coupling, which is left out, may narrow this gap. In our tests on 266 insulators with bismuth, pooled over methods from PBE and r²SCAN to hybrids and G₀W₀, it took 0.45 eV off the gap in the median, and up to 1.7. Here k is in the reciprocal axes of the conventional cell."], "on_the_method": {"caveats": ["Its layers, chains or molecules are all but unbound in this functional, so its volume probably depends on where the relaxation stopped."]}}, "run_times": {"this_calculation": ["BLYP single point (6 atoms, 64 k-points, spin-polarised): 3 s on 4 vCPUs (AMD EPYC).", "BLYP relaxation, unconverged (6 atoms, 64 k-points, 30 steps): 42 s on 4 vCPUs (AMD EPYC).", "BLYP relaxation, 2 runs (6 atoms): 3 s (50 k-points, 2 steps) and 45 s (243 k-points, 22 steps) on 4 vCPUs (AMD EPYC).", "BLYP single point with band energies, 2 runs (6 atoms, 50 k-points): 3 s (bands at 18 k-points) and 5 s (bands at 41 k-points) on 4 vCPUs (AMD EPYC).", "Together these used 6.7 vCPU-minutes."]}}